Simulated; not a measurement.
{"formula": "Zr3FeGa3", "space_group": "C2/m", "property": "altermagnetism and spin splitting", "method": {"name": "r²SCAN", "program": "dft", "known_error": "Its classing of a given order agreed with a second analysis for all 137 antiferromagnets in our tests, so it is as sure as the calculated order and structure."}, "notes": ["The remaining notes are on the crystal's structure and ground state.", "r²SCAN puts the magnetic metals Cr, Fe and Co too low in energy beside many of their compounds, so one that has been made can seem unstable, most of all where that element is among its competing phases.", "r²SCAN can give a metal moments that are too large, or that the real one lacks, and can choose the wrong order."], "values": {"is_altermagnet": false, "largest_spin_moment_within_a_sphere_μB": 2.6}, "structure": {"cell": {"a": 10.32, "b": 3.925, "c": 13.319, "beta": 109.75}, "sites": [["Zr", "4i", 0.0239, 0, 0.3769], ["Zr", "4i", 0.1084, 0, 0.9219], ["Zr", "4i", 0.2418, 0, 0.2299], ["Fe", "4i", 0.2658, 0, 0.5967], ["Ga", "4i", 0.3733, 0, 0.4536], ["Ga", "4i", 0.3844, 0, 0.9252], ["Ga", "4i", 0.4715, 0, 0.769]], "relaxed_in": "r²SCAN", "starting_structure": "a calculated one from the Alexandria database"}, "ground_state": {"method": "r²SCAN", "program": "dft", "energy_above_hull_meV_per_atom": 67, "magnetic_order": "antiferromagnetic"}, "notes_on_the_results": {"notes": ["In the calculated order, spins are parallel out to 3.93 Å, and opposed in all of the Fe–Fe pairs at 5.21 Å and in all at 5.52 Å. The real crystal's pattern can be another.", "It isn't an altermagnet, since a translation takes one spin's atoms to the other's, which makes the two spins' bands the same at every k-point. None of the orders that were searched is one."]}}